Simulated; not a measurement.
{"formula": "Nb2PtAu2", "space_group": "Immm", "property": "relaxed structure and formation energy", "method": {"name": "r²SCAN", "program": "our DFT code", "known_error": "On alloys and other crystals with few anions or none in our tests, it missed measured formation enthalpies by 0.05 eV per atom and volumes by 1.5% on average. Its competing phases and elements may have used any of our builds. Put on one zero, their energies agreed within 0.13 meV per atom in nine of ten, but about one magnetic run in fifty ended in another state."}, "notes": ["A learned potential took the relaxation's first steps, and DFT finished it. No distortion of lower symmetry was looked for, except any that an order of spins or orbitals brings, so the crystal may be unstable against one.", "The values with spin–orbit coupling rest on a further run, with no atom moved. All the others leave it out. In our tests on six compounds, our DFT code and VASP differed by 0.01 eV per atom on average in the coupling's effect on the formation energy.", "The hull is built from a list of measured and predicted phases of these elements, in the same method. Most of those were relaxed by a learned potential and then loosely by DFT, which in a few left the potential's cell as it was.", "In our tests the cohesive energies of 22 transition metals missed by 0.4 eV per atom on average, and a compound carries its elements' errors in proportion.", "The states at the Fermi level are averaged over about 0.1 eV.", "The formation energy is relative to bcc Nb, fcc Pt and fcc Au.", "Our list of phases has no other structure of this formula, so none was compared."], "values": {"formation_energy_eV_per_atom": -0.347, "energy_above_hull_meV_per_atom": 38, "cohesive_energy_eV_per_atom": 5.42, "band_gap_eV": 0.0, "states_at_fermi_level_per_eV_per_atom": 0.7, "unenhanced_sommerfeld_coefficient_mJ_per_K2_per_mol_of_atoms": 1.64, "density_g_per_cm3": 15.25, "volume_Å3_per_atom": 16.87, "magnetic_order": "none", "formation_energy_with_spin_orbit_eV_per_atom": -0.366, "band_gap_with_spin_orbit_eV": 0.0, "states_at_fermi_level_with_spin_orbit_per_eV_per_atom": 0.67, "dimensions_of_bonding": 3, "is_polar": false, "nearest_neighbours_Å": {"Nb–Nb": 2.76, "Pt–Au": 2.85}, "neighbours": {"Nb": "3 Nb (1 at 2.76 and 2 at 2.86 Å), 4 Pt at 2.86 Å and 5 Au (4 at 2.90 and 1 at 2.94 Å) [cuboctahedron]", "Pt": "2 Au at 2.85 Å, 8 Nb at 2.86 Å and 2 Pt at 2.86 Å [cuboctahedron]", "Au": "1 Pt at 2.85 Å, 6 Au (2 at 2.86 and 4 at 2.91 Å) and 5 Nb (4 at 2.90 and 1 at 2.94 Å) [cuboctahedron]"}, "lowest_mixture_of_other_formulas": [{"formula": "NbAu2", "space_group": "P6/mmm", "share_of_atoms": 0.6, "formation_energy_eV_per_atom": -0.168, "structure_is_from": "the Materials Project"}, {"formula": "NbPt", "space_group": "P4/mmm", "share_of_atoms": 0.4, "formation_energy_eV_per_atom": -0.71, "structure_is_by_analogy": true}], "energy_above_that_mixture_meV_per_atom": 38}, "structure": {"cell": {"a": 2.863, "b": 4.11, "c": 14.339}, "sites": [["Nb", "4i", 0, 0, 0.4037], ["Pt", "2a", 0, 0, 0], ["Au", "4i", 0, 0, 0.1987]], "relaxed_in": "r²SCAN", "before_relaxation": {"source": "a calculated one from the Alexandria database", "space_group": "Immm", "cell": {"a": 2.892, "b": 4.127, "c": 14.467}, "sites": [["Nb", "4i", 0, 0, 0.4038], ["Pt", "2a", 0, 0, 0], ["Au", "4i", 0, 0, 0.1985]]}}, "notes_on_the_results": {"notes": ["No lower state came from starting with parallel or opposed spins. The first, coarse run had moments, which died in the relaxation."]}, "run_times": {"relaxation_and_ground_state": ["The learned potential PET-MAD, first guess at the structure, which DFT may not use (5 atoms): 12 s on 4 vCPUs (AMD EPYC).", "Our DFT code, r²SCAN single point, 8 runs (5 atoms): from 5 s (480 k-points, light settings) to 19 s (400 k-points, spin-polarised, light settings) on 4 vCPUs (AMD EPYC), summing to 1.7 min.", "Our DFT code, r²SCAN single point, 4 runs (10 atoms, spin-polarised, light settings): from 10 s (200 k-points) to 19 s (240 k-points) on 16 vCPUs (AMD EPYC), summing to 55 s.", "Our DFT code, r²SCAN relaxation, 2 runs (5 atoms, 480 k-points, spin-polarised, 5 steps): 14 to 15 s each on 16 vCPUs (AMD EPYC).", "Our DFT code, r²SCAN single point with band energies (5 atoms, 560 k-points, bands at 428 k-points): 24 s on 4 vCPUs (AMD EPYC).", "Our DFT code, r²SCAN single point with density of states (5 atoms, 200 k-points, 1,600-point k-mesh for the density of states): 14 s on 4 vCPUs (AMD EPYC).", "Our DFT code, r²SCAN+SOC single point with density of states (5 atoms, 200 k-points, 1,600-point k-mesh for the density of states): 19 s on 16 vCPUs (AMD EPYC).", "Together these used 38 vCPU-minutes."]}}